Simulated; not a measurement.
{"material": "perovskite KNbO₃, as a (001) film at +2% biaxial strain", "wanted": "its permittivity, soft modes and gap, as a capacitor's dielectric", "series": ["perovskite KMO₃, as a (001) film at +2% biaxial strain: M changes", "perovskite KNbO₃, as a (001) film under biaxial strain: the strain changes", "perovskite KNbO₃, as a (hkl) film at +2% biaxial strain: the film's plane changes"], "method": "Plane-wave PAW DFT in VASP 6.6.1 (a patched build, r10), at 0 K and without spin, in a neutral periodic cell, K₄Nb₄O₁₂. It has a cutoff of 600 eV, mostly the GW potentials, a correction for Pulay stress, and 16 k-points, moved a quarter of a step off Γ. The learned potential PET-MAD searched for distortions from 34 shaken starts, in 2 orientations, and PBEsol relaxed its lowest 3 minima and went on from the lowest. Each functional relaxed the atoms and the lattice itself, and went on downhill wherever a vibration at Γ was unstable, alone or with a strain, whose stiffness was taken from the learned potential. So only distortions with this cell's period were tried. The film is a bulk cell with no surfaces, which can stretch and shear out of its plane. Its strain is counted from the stress-free cell's lattice in the same functional, made cubic at its own volume, and is positive in tension. Force constants are by central differences: along all 57 directions in PBEsol, and along the soft and polar ones (11 in r²SCAN+rVV10 and 12 in the LDA) in the others, with PBEsol's between the rest. Optical permittivities and Born charges are by perturbation theory, which VASP doesn't have for meta-GGAs. So each permittivity that is labelled r²SCAN+rVV10 has that functional's structure and forces, but PBEsol's optical part and Born charges on that structure. For fields of 1 MV/cm, the atoms are relaxed at fixed strain under the field's forces on their zero-field Born charges, with the symmetry that the field leaves. Gaps are on a finer mesh through Γ. A hybrid's is for the r²SCAN+rVV10 structure, as PBEsol's gap there plus the hybrid's change from it on a coarse mesh. The dielectric-dependent hybrid is PBE0 with its share of exact exchange set to 1 over PBEsol's mean optical permittivity there. G₀W₀'s gap is likewise PBEsol's plus its change, from PBEsol's orbitals in the primitive cell, with full-frequency screening and the basis extrapolated from cutoffs of 250 and 400 eV.", "definitions": "Permittivities are relative and at fixed strain, for one domain with classical ions at 0 K, and have no part from moving walls, hopping defects or carriers. a, b and c are the conventional axes of the ideal perovskite structure, as this cell deforms them. Where it shears them, values along a, b and c are along the three perpendicular directions that lie nearest to them. A mean is a third of the trace. A numerical range is for every force constant being 0.1 eV/Å² stiffer or softer, and a permittivity is given as over a value where a direction that carries a dipole is too flat to resolve. The permittivity between two fields is the change in electric displacement over the change in field, each applied to the relaxed cell. An axis's soft mode is the lowest transverse vibration that gives at least a tenth of the ions' permittivity along it, or else the one that gives most. Where several give about a tenth, a slight change in the forces can change which that is. Even with no strain, a film's plane can split equal vibrations, and so their share. A negative frequency is an imaginary one. A polar distortion is one that allows a polarisation which the ions on their ideal sites wouldn't, and may be only a dopant's off-centring. Shifts are from the nearest ideal sites, less the anions' mean shift. Their polarisation has no part from the electrons, and includes that of the atoms that move around a dopant or vacancy, which isn't ferroelectricity. Space groups hold within 0.012 Å, and coordinations are Hoppe's effective ones. A cell's framework is the bonds of the cations on Nb's sites, up to 1.3 times each one's mean length. The cell counts as its phase while it keeps most of the ideal framework's bonds, gains few others, and keeps roughly its shape, so it may be tilted, distorted, or rebuilt around a dopant.", "known_errors": ["Against measurements, where the first method is judged by marks that were set beforehand. In these checks alone, a cell with any polar distortion counts as having a 1/ε of 0, since none of the measured crystals is ferroelectric.", "1/ε of titanates and KTaO₃ at room temperature, in r²SCAN+rVV10, PBEsol and the LDA: 5 values are off by a mean 46%, 61% and 32%, or with signs −43%, −61% and −12% (mark 20%). That misses. Scored again afterwards, with each polar cell's own permittivity: 5 values are off by a mean 36%, 42% and 32%, or with signs −33%, −41% and −12%.", "1/ε of rutile, titanates and BaZrO₃ under 50 K, in r²SCAN+rVV10, PBEsol and the LDA: 6 values are off by a mean 32%, 49% and 31%, or with signs −27%, −49% and −2.7% (mark 20%). That misses.", "1/ε between undoped oxides or their axes, in r²SCAN+rVV10, PBEsol and the LDA: 20 changes are off by 23%, 24% and 26% of their mean size (mark 50%); the sign is right in 20, 20 and 20 of 20 (mark 80%). That passes. Scored again afterwards, with each polar cell's own permittivity: 20 changes are off by 24%, 26% and 26% of their mean size; the sign is right in 20, 19 and 20 of 20.", "Whether a crystal, alloy or strained film is ferroelectric when cold, in r²SCAN+rVV10, PBEsol and the LDA: it's right in 17, 15 and 17 of 19 (mark 80%). That passes.", "Anatase's soft mode under strain, with no measurement on strained rutile, in r²SCAN+rVV10, PBEsol and the LDA: 3 changes are off by 113%, 121% and 62% of their mean size (mark 50%); the sign is right in 3, 3 and 3 of 3 (mark 100%). That misses.", "SrTiO₃'s permittivity between ±1 MV/cm at room temperature, from a fit that is probably extrapolated, and which of two directions in rutile a field lowers more, in r²SCAN+rVV10, PBEsol and the LDA: 1 value is off by 39%, 54% and 17%, or with signs 39%, 54% and 17% (mark 30%); the sign is right in 1, 1 and 1 of 1 (mark 100%). That misses.", "Undoped oxides' soft modes at room temperature, in r²SCAN+rVV10, PBEsol and the LDA: 11 values are off by a mean 17%, 27% and 15%, or with signs −14%, −27% and −9% (mark 15%). That misses.", "Lattice constants from rutile to RuO₂, IrO₂ and SnO₂, in r²SCAN+rVV10, PBEsol and the LDA: 6 changes are off by 10%, 17% and 16% of their mean size (mark 20%); the sign is right in 6, 6 and 6 of 6 (mark 100%). That passes.", "Undoped oxides' lattice constants at room temperature, in r²SCAN+rVV10, PBEsol and the LDA: 12 values are off by a mean 0.2%, 0.3% and 1.2%, or with signs −0.2%, −0.3% and −1.2% (mark 0.5%). That passes.", "Undoped oxides' optical permittivity, which for the first method is PBEsol's on its structure, in r²SCAN+rVV10, PBEsol and the LDA: 7 values are off by a mean 15%, 16% and 15%, or with signs 15%, 16% and 15% (mark 10%). That misses.", "Undoped oxides' gaps, mostly optical ones, in HSE06, the dielectric-dependent hybrid, r²SCAN+rVV10, PBEsol and the LDA: 18 values are off by a mean 8%, 6%, 29%, 42% and 40%, or with signs −2.6%, 3.0%, −29%, −42% and −40% (mark 10%); 11 changes are off by 38%, 20%, 38%, 48% and 43% of their mean size (mark 50%); the sign is right in 10, 11, 10, 9 and 10 of 11 (mark 80%). That passes.", "A ferroelectric cell's permittivity is that of one frozen domain. So a dopant or strain that makes it more polar can lower it here, and yet raise it at room temperature, by bringing the Curie point nearer. No such permittivity has a check against measurements.", "A finer k-mesh moved a soft mode's force constant by up to 0.1 eV/Å² in rutile, anatase and SrTiO₃, which is about 3% of a permittivity of 100, and 30% of one of 1,000. Equivalent axes can differ by as much. Four cases were repeated whole on finer meshes, which moved their gaps by under 1%.", "In the first 63 repeats in Quantum ESPRESSO, with other potentials, PBEsol's 1/ε differed by a median 3%. Soft crystals differed more: KTaO₃'s permittivity was about 330 here and 2,500 there, and BaO's 109 and 75.", "The learned potential slightly favours polar forms. Of the first 135 cells that were searched again from another seed, two ended lower, by 1 and 4 meV per formula unit. "], "doubts": ["Some of these results are doubtful; see the notes after them."], "static_permittivity_normal_to_the_film": {"r²SCAN+rVV10": 103, "PBEsol": 101, "LDA": 78.3}, "static_permittivity_along_a_b_c": {"r²SCAN+rVV10": [19.4, 19.4, 103], "PBEsol": [20.5, 20.5, 101], "LDA": [26.0, 26.0, 78.3]}, "mean_static_permittivity": {"r²SCAN+rVV10": 47.1, "PBEsol": 47.4, "LDA": 43.5}, "principal_static_permittivities": {"r²SCAN+rVV10": [15.5, 23.4, 103], "PBEsol": [16.5, 24.6, 101], "LDA": [20.9, 31.2, 78.3]}, "optical_permittivity_along_a_b_c": {"PBEsol on the r²SCAN+rVV10 structure": [4.95, 4.95, 5.73], "PBEsol": [4.98, 4.98, 5.74], "LDA": [5.21, 5.21, 5.85]}, "normal to the film": {"static_permittivity's_numerical_range": {"r²SCAN+rVV10": [99.5, 106], "PBEsol": [98.1, 104], "LDA": [76.5, 80.2]}, "permittivity_between_fields_of_±1_MV_per_cm": {"r²SCAN+rVV10": 93.1, "PBEsol": 92.4, "LDA": 74.7}, "polarisation_gained_in_each_field_uC_per_cm2": {"r²SCAN+rVV10": [8.15, 8.15], "PBEsol": [8.09, 8.09], "LDA": [6.53, 6.53]}, "energy_stored_in_each_field_J_per_cm3": {"r²SCAN+rVV10": [3.87, 3.87], "PBEsol": [3.84, 3.84], "LDA": [3.17, 3.17]}}, "soft_mode_along_a_b_c_per_cm": {"r²SCAN+rVV10": [287, 287, 146], "PBEsol": [280, 280, 147], "LDA": [232, 232, 167]}, "its_share_of_the_ions'_permittivity": {"r²SCAN+rVV10": [0.38, 0.38, 0.86], "PBEsol": [0.38, 0.38, 0.81], "LDA": [0.16, 0.16, 0.43]}, "the_cell's_lowest_and_highest_optical_vibration_per_cm": {"PBEsol": [94, 877]}, "gap_eV": {"r²SCAN+rVV10": 2.59, "PBEsol": 2.15, "LDA": 2.02, "HSE06": 3.56, "dielectric-dependent hybrid": 3.82, "G₀W₀": 3.91}, "dielectric-dependent_hybrid's_share_of_exact_exchange": 0.192, "space_group": {"r²SCAN+rVV10": "Amm2, with a polar distortion", "PBEsol": "Amm2, with a polar distortion", "LDA": "Amm2, with a polar distortion"}, "a_b_c_A": {"r²SCAN+rVV10": [4.087, 4.087, 3.934], "PBEsol": [4.085, 4.085, 3.933], "LDA": [4.043, 4.043, 3.906]}, "angles_deg": {"r²SCAN+rVV10": [90.0, 90.0, 90.0], "PBEsol": [90.0, 90.0, 90.0], "LDA": [90.0, 90.0, 90.0]}, "volume_per_formula_unit_A3": {"r²SCAN+rVV10": 65.72, "PBEsol": 65.63, "LDA": 63.86}, "mean_polar_shift_of_Nb_along_a_b_c_A": {"r²SCAN+rVV10": [-0.164, 0.164, 0.0], "PBEsol": [-0.161, 0.161, 0.0], "LDA": [-0.142, 0.142, 0.0]}, "polarisation_of_the_ions'_shifts_by_formal_charges_uC_per_cm2": {"r²SCAN+rVV10": 31.7, "PBEsol": 31.4, "LDA": 28.5}, "mean_angle_at_the_anions_that_join_octahedra_deg": {"r²SCAN+rVV10": 170.1, "PBEsol": 170.2, "LDA": 171.1}, "as_a_film": {"normal_along_a_b_c": [0.0, 0.0, 1.0], "mean_stress_in_the_plane_GPa": {"r²SCAN+rVV10": 2.8, "PBEsol": 2.7, "LDA": 4.2}, "energy_over_the_stress-free_cell_meV_per_formula_unit": {"r²SCAN+rVV10": 19.1, "PBEsol": 18.0, "LDA": 31.3}}, "what_explains_them_in_r²SCAN+rVV10": {"by_element": {"K": {"mean_bond_A": 2.843, "shortest_bond_A": 2.727, "coordination": 11.7, "largest_shift_A": 0.14, "mean_PBEsol_born_charge_along_a_b_c_e": [1.19, 1.19, 1.15]}, "Nb": {"mean_bond_A": 1.955, "shortest_bond_A": 1.869, "coordination": 5.0, "largest_shift_A": 0.23, "mean_PBEsol_born_charge_along_a_b_c_e": [6.91, 6.91, 8.67]}, "O": {"largest_shift_A": 0.04, "mean_PBEsol_born_charge_along_a_b_c_e": [-2.7, -2.7, -3.27]}}, "framework's_bonds": {"ideal": 24, "lost": 0, "new": 0}, "valence_edge": {"over_the_mean_potential_at_the_oxygen_cores_eV": 122.31, "elements'_shares": {"O": 1.0}}, "conduction_edge": {"over_the_mean_potential_at_the_oxygen_cores_eV": 124.9, "elements'_shares": {"Nb": 0.85, "O": 0.13}}}, "changes": {"from": "perovskite KNbO₃, as a (001) film at 0% biaxial strain", "1000 over the static permittivity normal to the film": {"r²SCAN+rVV10": -14.1, "PBEsol": -12.3, "LDA": -0.1, "methods_agree_on_the_sign": "too close to tell"}, "1000 over the mean static permittivity": {"r²SCAN+rVV10": -2.5, "PBEsol": -0.8, "LDA": 10.3, "methods_agree_on_the_sign": "no"}, "the permittivity between fields of ±1 MV/cm normal to the film": {"r²SCAN+rVV10": 48.7, "PBEsol": 43.8, "LDA": -191.3, "methods_agree_on_the_sign": "no"}, "the gap, in eV": {"r²SCAN+rVV10": -0.02, "PBEsol": 0.0, "LDA": 0.1, "HSE06": -0.01, "dielectric-dependent hybrid": 0.09, "methods_agree_on_the_sign": "too close to tell"}}, "r²SCAN+rVV10_structure": {"cell_A": [[4.087, 0.0, 3.934], [-4.087, 0.0, 3.934], [0.0, -8.174, 0.0]], "fractional_positions": {"K": "0.9943 0.0057 0.4943; 0.9943 0.0057 0.9943; 0.4943 0.5057 0.4943; 0.4943 0.5057 0.9943", "Nb": "0.9864 0.5136 0.7364; 0.9864 0.5136 0.2364; 0.4864 0.0136 0.7364; 0.4864 0.0136 0.2364", "O": "0.0026 0.4974 0.5084; 0.0026 0.4974 0.0084; 0.2584 0.2416 0.7525; 0.5026 0.9974 0.5084; 0.2584 0.2416 0.2525; 0.5026 0.9974 0.0084; 0.2584 0.7416 0.7584; 0.2584 0.7416 0.2584; 0.7584 0.2416 0.7584; 0.7584 0.7416 0.7525; 0.7584 0.2416 0.2584; 0.7584 0.7416 0.2525"}}, "notes_on_the_results": {"doubts": ["In r²SCAN+rVV10, PBEsol and the LDA the cell is polar, so its permittivity may be a frozen ferroelectric's, and far from that at room temperature."]}, "run_times": ["a search with the learned potential PET-MAD, 2 runs (20 atoms): 67 to 110 s each on 16 vCPUs (AMD EPYC).", "PBEsol relaxation in VASP, 10 runs (20 atoms): 113 to 534 s each on 16 vCPUs (AMD EPYC, Intel Xeon).", "PBEsol forces on displaced atoms in VASP, 4 runs (20 atoms): 489 to 854 s each on 16 vCPUs (AMD EPYC, Intel Xeon).", "r²SCAN+rVV10 relaxation in VASP, 3 runs (20 atoms): 575 to 1,376 s each on 16 vCPUs (AMD EPYC, Intel Xeon).", "PBEsol permittivity and Born charges by perturbation theory in VASP, 4 runs (20 atoms): 588 to 812 s each on 16 vCPUs (AMD EPYC, Intel Xeon).", "r²SCAN+rVV10 forces on displaced atoms in VASP, 4 runs (20 atoms): 705 to 906 s each on 16 vCPUs (AMD EPYC).", "r²SCAN+rVV10 relaxation under constant forces in VASP, 3 runs (20 atoms): 735 to 1,122 s each on 16 vCPUs (AMD EPYC, Intel Xeon).", "PBEsol relaxation under constant forces in VASP, 3 runs (20 atoms): 197 to 268 s each on 16 vCPUs (AMD EPYC).", "LDA relaxation in VASP, 4 runs (20 atoms): 313 to 523 s each on 16 vCPUs (AMD EPYC, Intel Xeon).", "LDA forces on displaced atoms in VASP, 3 runs (20 atoms): 201 to 559 s each on 16 vCPUs (AMD EPYC).", "LDA permittivity and Born charges by perturbation theory in VASP, 2 runs (20 atoms): 540 to 564 s each on 16 vCPUs (AMD EPYC).", "LDA relaxation under constant forces in VASP, 3 runs (20 atoms): 197 to 483 s each on 16 vCPUs (AMD EPYC).", "r²SCAN+rVV10 levels on a fine mesh in VASP (20 atoms): 374 s on 16 vCPUs (AMD EPYC).", "PBEsol levels on a fine mesh in VASP, 3 runs (20 atoms): 162 to 246 s each on 16 vCPUs (AMD EPYC).", "LDA levels on a fine mesh in VASP (20 atoms): 245 s on 16 vCPUs (AMD EPYC).", "HSE06 single point in VASP, 2 runs (20 atoms): 338 to 520 s each on 32 vCPUs (AMD EPYC).", "dielectric-dependent hybrid single point in VASP (20 atoms): 345 s on 32 vCPUs (AMD EPYC).", "PBEsol levels corrected by G₀W₀ in VASP (5 atoms): 1,354 s on 32 vCPUs (AMD EPYC)."]}